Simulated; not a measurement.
{"formula": "EuMg2Cu9", "space_group": "P6_3/mmc", "property": "Bader charges", "method": {"name": "r²SCAN, with Bader's analysis of the density", "program": "our DFT code", "known_error": "In our tests on over 100 crystals, our DFT code's and VASP's mean charges of an element differed by 0.01 e in the median, and by about 0.3 e at most, in perchlorates, where our DFT code's match a calculation with all the electrons."}, "notes": ["Sites are numbered by element in the order of the structure's list, and are given only where an element's atoms differ by 0.05 e or more.", "A Bader charge is not an oxidation state: in a salt it's usually smaller, and in an alloy it also counts how the atoms share the space.", "Our own script averages the atoms' charges, and gives any maximum of the density on a bond between two like atoms of a non-metal or metalloid to those atoms.", "Electrons between the atoms, as in an electride, count as an atom's unless the density has a maximum there.", "The remaining notes are on the crystal's structure and ground state.", "r²SCAN puts Eu's filled 4f levels too high, which narrows the gap of a compound of divalent Eu or closes it, and its volume can be 5% too small. It also binds trivalent Eu too weakly, by about 0.6 eV for each Eu atom beyond its usual error, in our test against measurement.", "r²SCAN can choose the wrong magnetic order in a metal."], "caution": "The crystal's structure or ground state is in some doubt; see the notes after the results.", "values": {"mean_charges_e": {"Eu": 1.29, "Mg": 1.55, "Cu": -0.49}, "charges_of_unlike_sites_e": {"Cu1": -0.7, "Cu2": -0.26, "Cu3": -0.26, "Cu4": -0.53}, "mean_basin_volumes_Å3": {"Eu": 17.8, "Mg": 6.4, "Cu": 16.0}}, "structure": {"cell": {"a": 5.018, "c": 15.992}, "sites": [["Eu", "2c", "1/3", "2/3", 0.25], ["Mg", "4f", "1/3", "2/3", 0.0315], ["Cu", "2a", 0, 0, 0], ["Cu", "2b", 0, 0, 0.25], ["Cu", "2d", "1/3", "2/3", 0.75], ["Cu", "12k", 0.168, 0.336, 0.6225]], "relaxed_in": "r²SCAN", "starting_structure": "a calculated one from the Materials Project"}, "ground_state": {"method": "r²SCAN", "program": "our DFT code", "energy_above_hull_meV_per_atom": 0, "magnetic_order": "antiferromagnetic", "kind_of_order_is_decided_in_this_method": false}, "notes_on_the_results": {"notes": ["The remaining notes are on the crystal's structure and ground state.", "The magnetic order is undecided, since the lowest states are too close to rank with confidence."]}, "run_times": {"this_property": ["Our DFT code, r²SCAN single point with Bader charges (24 atoms, 400 k-points, spin-polarised): 3.2 min on 16 vCPUs (Intel Xeon)."]}}